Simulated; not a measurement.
{"formula": "Sr7ZrSi6O21", "space_group": "R-3", "property": "lattice thermal conductivity", "of": {"temperature_K": 300}, "method": {"name": "harmonic phonons by finite displacements in r²SCAN", "program": "Our DFT code for the forces and phonopy 4.13 for the interpolation, with our own scripts for the force constants and sums", "known_error": "In our tests of r²SCAN, 11 of 136 crystals with a measured structure had an imaginary mode, and in 7 crystals whose lowest mode was at 20i to 73i cm⁻¹, VASP's lay within 9 cm⁻¹ of it."}, "notes": ["The remaining notes are on the crystal's structure and ground state.", "The gap in r²SCAN is typically 20 to 30% too narrow, by our tests."], "caution": "Some of these results are doubtful; see the notes after them.", "values": {"conductivity_W_per_m_K": null}, "structure": {"cell": {"a": 13.467, "c": 9.712}, "sites": [["Sr", "3a", 0, 0, 0], ["Sr", "18f", 0.0284, 0.4522, 0.3222], ["Zr", "3b", 0, 0, 0.5], ["Si", "18f", 0.0553, 0.2198, 0.2612], ["O", "9e", 0.5, 0, 0], ["O", "18f", 0.0077, 0.8743, 0.6164], ["O", "18f", 0.0355, 0.7412, 0.7845], ["O", "18f", 0.073, 0.8909, 0.1394]], "relaxed_in": "r²SCAN", "starting_structure": "a calculated one from the Materials Project"}, "ground_state": {"method": "r²SCAN", "program": "our DFT code", "energy_above_hull_meV_per_atom": 24, "magnetic_order": "none"}, "notes_on_the_results": {"notes": ["No conductivity was calculated, since the Boltzmann equation needs every phonon to be real.", "There are imaginary modes at 4 of the 4 wavevectors that were calculated. The lowest calculated mode is 51i cm⁻¹ at Γ. It has 56% of its kinetic energy on O and 37% on Sr. O moves furthest. So the crystal would distort at 0 K, unless zero-point motion prevents it. Heat can make such a structure stable, which harmonic phonons can't show."]}, "run_times": {"this_property": ["Our DFT code, r²SCAN single point (35 atoms, 32 k-points): 26 s on 4 vCPUs (AMD EPYC).", "Our DFT code, r²SCAN single point, 167 runs: from 12 s (35 atoms, 32 k-points) to 35 s (70 atoms, 16 k-points) on 16 vCPUs (AMD EPYC), summing to 67 min.", "Our DFT code, r²SCAN DFPT permittivity and Born charges with their ground state (35 atoms, 3×3×3 k-mesh, further k-points of its own for the field's response): 17 s on 16 vCPUs (AMD EPYC).", "phonopy, phonon spectrum and thermal properties from given force constants (35 atoms): 25 s on 4 vCPUs (Intel Xeon).", "phonopy, phonon density of states from given force constants (35 atoms): 4 s on 4 vCPUs (Intel Xeon).", "Together these used 18 vCPU-hours."]}}